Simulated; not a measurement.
{"property": "capture of carriers at a defect's level", "host": "monoclinic HfO₂", "formula": "HfO2", "space_group": "P2_1/c", "defect": "In on a site of Hf next to Sr on a site of Hf", "symbol": "In_Hf–Sr_Hf", "level": "(+2/+1)", "series": ["Capture at the levels of In_Hf–Sr_Hf in monoclinic HfO₂", "Capture at the (+2/+1) level of In_Hf in monoclinic HfO₂, alone and with a neighbouring defect", "Capture at the (+2/+1) level of Sr_Hf in monoclinic HfO₂, alone and with a neighbouring defect"], "method": "Every value is calculated by DFT, and not measured, in our plane-wave PAW DFT code. Each is under its method's name: the screened hybrid HSE06; DD-r²SCAN, which is r²SCAN with a share of 1/ε∞ = 0.22 of unscreened exact exchange; the middle-range hybrid HISS; or plain r²SCAN, whose gap is too narrow. The cell has 144 sites, on r²SCAN's lattice, with one mean-value k-point and smooth cutoffs centred on 510 eV (HSE06 and HISS) and 540 eV (DD-r²SCAN and r²SCAN). Each charge's start came from a search of many sites, shapes and spins in r²SCAN and HSE06, on an earlier build. HSE06 relaxed those starts. To find two states that a downhill path joins, one charge's structure is then given the other charge and relaxed. Each method relaxed both states at those spins, and followed each along the line through the minima, with closed shells kept unpolarised. Lower electronic states were searched for at both minima's structures, and not at the other points. The points take a looser SCF tolerance than the default, which moved a test's energy by under 0.2 meV. Where the carrier leaves its orbital on the defect, the difference of the two curves is extended as a straight line. Levels have Kumagai and Oba's correction (Phys. Rev. B 89, 195205), and count from that method's own band edges. The ions beyond the cell are added, as a second vibration that a point charge displaces, to the relaxation energies, Huang–Rhys factors, light, barriers and cross-sections. Cross-sections follow Alkauskas, Yan and Van de Walle (Phys. Rev. B 90, 075202), on each method's anharmonic curves. All take HSE06's electron–phonon coupling with the bands within 26 meV of the edge, uncorrected for the cell's charge, and a point charge's Sommerfeld factor at HSE06's harmonic mean mass. That analysis is by our own code. There is no spin–orbit coupling, dispersion term, vibrational entropy or narrowing of the gap by vibrations.", "lab_check": {"result": "This kind missed most of the marks that were set before it was compared with measurements. Only its levels passed. The figures are HSE06's, mostly for Si, Ge and GaN, and no gate oxide or silicon nitride was checked.", "levels": "Passed in HSE06 and DD-r²SCAN, and missed in the other two. 55 of 57 were found, and missed by 0.13 eV on average (10% of the gap), and by up to 0.67. DD-r²SCAN's missed by 0.13, HISS's by 0.18 and r²SCAN's by 0.28. Differences within a host missed by 0.14 eV, which is 90% of their mean size, though those over 0.2 eV had the right sign in 93% of pairs. The only three in oxides (Ga₂O₃ and ZnO) were all about 0.4 eV too shallow (34 to 71% of their depth). HSE06's gaps of GaN and AlN are 8% too narrow, and the other hybrids' 5 to 16% too wide. Oxides' gaps may be further off.", "relaxation_energies": "Missed. 20 were too large by 0.17 eV on average (53% of the measured mean), as an offset and not a factor, and the other hybrids' were larger still. In GaN about 0.07 eV of that comes from how the measured ones are defined. Changes within a host were good to 28%, and those over 0.1 eV had the right sign in 96% of pairs. Ten phonon energies were 37% too low, largely as they leave out the ions beyond the cell.", "light": "Missed. All 16 energies were too low, by 0.45 eV on average (17%; DD-r²SCAN's missed by 12% and HISS's by 11%) and by up to 1.3 in ZnO, though changes over 0.2 eV within a host all had the right sign. Ten widths in GaN were within 11% on average, but their order was unreliable.", "cross_sections": "Missed badly. 30 of 44 got a value. The 16 that release under three times their relaxation energy were off by a median factor of 10, and by up to 10⁵. The other 14 were off by a median factor of about 6,000, and by up to 10¹⁰ or more, nearly all too low, as were all 7 at attractive centres.", "barriers": "Missed. The cross-sections' own had a value for only 11, which missed by 0.02 eV on average, or as much as their size. Of the 16 classical barriers on the curves, 8 were under 0.1 eV, and the rest were 0.12 to 2.3 eV. So a high barrier or a small cross-section here doesn't show that the real capture is slow."}, "known_error": "A random sample, of 69 levels of 25 defects, was repeated in HSE06 in a cell about twice as large, at one k-point. In gaps over 2 eV the levels moved by 0.3% of the gap on average, the relaxation energies by 1.5% of their mean and the barriers by 5% of theirs. In narrower gaps those were 1.3%, 7% and 27%, the last mostly in a few cases. Cross-sections typically moved under twofold, but at worst by over 10⁵ (in Ge). By the later, fuller set of those repeats, about one in nine distances between the minima, and one in seven Huang–Rhys factors, moved by 10% or more. Searching 26 crossings in all coordinates changed their barriers by about 20% of their mean, and lowered 5 by over 0.1 eV. In a small cell, VASP's HSE06 repeated 172 sums of the two relaxation energies to 0.3% of their mean in the wider gaps, and to 0.5% in the narrower. In one more it ended in another electronic state, and was 55% higher. A barrier that rests on an extended curve is rough. Searching 61 defects again, with three times the random moves, found a lower state at 7 of their 183 stable charges (4%).", "definitions": "Q is the mass-weighted distance along the straight line from the higher charge's minimum (x = 0) to the lower's (x = 1). A charge's relaxation energy is its energy at the other's structure above its own minimum. Its phonon energy is from the cell's curvature along Q about that minimum, and its Huang–Rhys factor counts the phonons in its relaxation. A barrier on the curves is the least classical energy at which the two states meet, with the carrier at its band's edge. Tunnelling or a crossing off the line can make a real activation energy far lower, and a repulsive centre's field adds to it. Marcus's is (released − λ)²/4λ, for the mean relaxation energy λ, where the two are within twofold. A capture is inverted if it releases more than the final charge's relaxation energy. Light's energies are vertical ones, between the level and that band's edge. They're given where they lie in the gap and both charges keep the carrier on the defect, and don't show that it glows. A width is at half height, for a Gaussian. It takes one vibration along the line for all those in the cell, and so is narrower than they would give wherever soft and stiff ones both take part. A cross-section is for direct capture by many phonons alone, into one final structure, and is the coefficient over √(3kT/m), with the density-of-states mass. It leaves out capture through excited or hydrogen-like states, other vibrations, Auger capture and light, so a real one can be far larger. The carrier is taken to be in its band, though many oxides trap holes by themselves. A host's atom between the sites, with an empty site beside it, has sometimes just swung aside by about 1 Å, with its bonds whole. A small v is a vacancy.", "notes_with_values_in_HSE06_unless_they_name_another_method": ["In this host HSE06 traps a hole with no defect, about 0.11 eV from its band's edge. So a defect binds one only by as much as its level is deeper than that.", "Some of these results are doubtful; see the notes after them."], "band_gap_eV": {"HSE06": 5.72, "DD-r²SCAN": 6.58, "HISS": 6.58, "r²SCAN": 4.59}, "level_above_valence_band_eV": {"HSE06": 0.46, "DD-r²SCAN": 0.87, "HISS": 0.85, "r²SCAN": -0.14}, "distance_between_the_minima_u½Å": {"HSE06": 3.41, "DD-r²SCAN": 3.48, "HISS": 3.86, "r²SCAN": 2.8}, "longest_move_of_an_atom_Å": {"HSE06": 0.3, "DD-r²SCAN": 0.31, "HISS": 0.24, "r²SCAN": 0.22}, "part_of_each_relaxation_energy_from_ions_beyond_the_cell_eV": 0.28, "states": [{"charge": 2, "net_spin_μB": 3, "structure_in_HSE06": "One In lies on a 7-fold site of Hf, with 7 O at 2.08 to 2.50 Å. One Sr lies on a 7-fold site of Hf, with 7 O at 2.36 to 2.56 Å. Those two atoms are 3.54 Å apart. Of the host's other atoms, these have drawn together: O–O from 2.79 to 1.45 Å. Of the host's other atoms, these have drawn apart: O–Hf from 2.14 to 3.13 Å.", "relaxation_is_a_rough_one_from_an_extended_curve_in": "HSE06, DD-r²SCAN, HISS and r²SCAN", "relaxation_energy_eV": {"HSE06": 1.24, "DD-r²SCAN": 1.18, "HISS": 1.39, "r²SCAN": 0.77}, "phonon_energy_meV": {"HSE06": 28, "DD-r²SCAN": 28, "HISS": 26, "r²SCAN": 18}, "Huang_Rhys_factor": {"HSE06": 38.0, "DD-r²SCAN": 35.0, "HISS": 47.0, "r²SCAN": 30.0}}, {"charge": 1, "net_spin_μB": 2, "structure_in_HSE06": "One In lies on a 7-fold site of Hf, with 7 O at 2.10 to 2.49 Å. One Sr lies on a 7-fold site of Hf, with 7 O at 2.37 to 2.46 Å. Those two atoms are 3.55 Å apart. Of the host's other atoms, these have drawn together: O–O from 2.79 to 1.45 Å. Of the host's other atoms, these have drawn apart: O–Hf from 2.14 to 3.13 Å.", "relaxation_energy_eV": {"HSE06": 1.57, "DD-r²SCAN": 1.6, "HISS": 1.55, "r²SCAN": 0.97}, "phonon_energy_meV": {"HSE06": 29, "DD-r²SCAN": 29, "HISS": 28, "r²SCAN": 28}, "Huang_Rhys_factor": {"HSE06": 48.0, "DD-r²SCAN": 49.0, "HISS": 49.0, "r²SCAN": 28.0}}], "electron_capture": {"reaction": "In_Hf–Sr_Hf(+2) + e⁻ → In_Hf–Sr_Hf(+1)", "centre": "attractive", "energy_released_eV": {"HSE06": 5.26, "DD-r²SCAN": 5.71, "HISS": 5.73, "r²SCAN": 4.72}, "barrier_rests_on_an_extended_curve_in": "HSE06, DD-r²SCAN, HISS and r²SCAN", "barrier_on_the_curves_eV": {"DD-r²SCAN": "over 2.5", "HISS": "over 2.5", "r²SCAN": "over 2.5"}, "Marcus's_barrier_eV": {"HSE06": "over 2.5", "DD-r²SCAN": "over 2.5", "HISS": "over 2.5", "r²SCAN": "over 2.5"}, "emitted_light_eV": {"HSE06": 3.69, "DD-r²SCAN": 4.11, "HISS": 4.17, "r²SCAN": 3.76}, "its_width_at_0_K_eV": {"HSE06": 0.62, "DD-r²SCAN": 0.62, "HISS": 0.56, "r²SCAN": 0.47}, "doubts_on_the_cross_section": "In HSE06 the capture releases over three times its relaxation energy, where one vibration gives far too little, and other routes usually take over. An attractive centre often captures much faster through its hydrogen-like states.", "direct_multiphonon_cross_section_at_300_K_cm²": {"HSE06": "under 1e-24", "DD-r²SCAN": "under 1e-24", "r²SCAN": "under 1e-24"}, "in_HSE06": {"coupling_eV_per_u½Å": 0.0041, "coupling_taken_at": "In_Hf–Sr_Hf(+2)", "Sommerfeld_factor_at_300_K": 21.0}}, "hole_capture": {"reaction": "In_Hf–Sr_Hf(+1) + h⁺ → In_Hf–Sr_Hf(+2)", "centre": "repulsive", "energy_released_eV": {"HSE06": 0.46, "DD-r²SCAN": 0.87, "HISS": 0.85, "r²SCAN": -0.14}, "barrier_rests_on_an_extended_curve_in": "HSE06, DD-r²SCAN, HISS and r²SCAN", "barrier_on_the_curves_eV": {"DD-r²SCAN": 0.03, "HISS": 0.06}, "Marcus's_barrier_eV": {"HSE06": 0.16, "DD-r²SCAN": 0.05, "HISS": 0.07, "r²SCAN": 0.29}, "absorbed_light_that_frees_the_carrier_eV": {"HSE06": 2.03, "DD-r²SCAN": 2.47, "HISS": 2.4, "r²SCAN": 0.83}, "direct_multiphonon_cross_section_at_300_K_cm²": {"HSE06": 5.6e-19, "DD-r²SCAN": 3.5e-17, "r²SCAN": 9.3e-22}, "its_range_among_the_hybrids_in_decades": 1.8, "in_HSE06": {"coupling_eV_per_u½Å": 0.037, "coupling_taken_at": "In_Hf–Sr_Hf(+2)", "Sommerfeld_factor_at_300_K": 0.0014, "coefficient_at_300_K_cm³_per_s": 3.7e-12, "cross_section_cm²": {"150 K": 8.9e-21, "450 K": 3.9e-18}, "its_activation_energy_near_300_K_eV": 0.14}}, "agreement_between_methods": {"the_level_lies": {"in the gap's lower half": "HSE06, DD-r²SCAN and HISS", "outside the gap": "r²SCAN"}, "the_lower_barrier_on_the_curves_is": {"the hole's": "HSE06, DD-r²SCAN, HISS and r²SCAN"}, "the_electron's_capture_is": {"inverted": "HSE06, DD-r²SCAN, HISS and r²SCAN"}, "the_hole's_capture_is": {"not inverted": "HSE06, DD-r²SCAN, HISS and r²SCAN"}, "range_of_λ_among_the_hybrids_as_percent_of_its_mean": 6}, "atoms_in_HSE06": {"orbital_that_takes_the_carrier": "By Löwdin's projections at x = 0.5 and one k-point, which can make like atoms differ, it has 41% on O12 (mostly p) and 35% on O13 (mostly p), and 13% on the half of the atoms that is furthest from the defect.", "bonds_and_near_distances_that_change_most_Å_from_+2_to_+1": ["O12–O13 2.25 → 2.69", "O12–Sr1 2.561 → 2.416", "Hf2–O15 2.145 → 2.251", "Hf1–O12 2.079 → 1.975", "Hf3–O13 2.124 → 2.043", "O8–In1 2.361 → 2.282", "Hf1–O14 2.116 → 2.192"], "columns": "atom | place at x = 0, in Å from the defect's middle | move to x = 1, in Å | moments at x = 0 and 1, in μB | Bader charges likewise", "nearest_atoms": ["In1 | 0.23 -1.21 -1.27 | 0.00 0.00 -0.02 | 0.01 0.01 | 2.04 2.04", "Sr1 | -0.23 1.21 1.27 | 0.00 0.00 -0.01 | 0.08 0.06 | 1.62 1.61", "O1 | 2.04 -2.20 -0.97 | 0.01 -0.01 -0.03 | 0.00 0.00 | -1.33 -1.33", "O2 | 1.31 0.46 -1.97 | 0.00 0.01 -0.01 | 0.01 0.01 | -1.34 -1.34", "O3 | -0.49 -2.58 -2.75 | 0.00 0.00 -0.01 | 0.00 0.00 | -1.38 -1.38", "O4 | -1.43 -0.08 -0.40 | -0.01 0.00 -0.02 | 0.00 0.00 | -1.38 -1.38", "O5 | -0.95 -2.74 -0.09 | 0.01 0.01 0.00 | 0.00 0.00 | -1.38 -1.38", "O6 | 1.92 2.09 1.67 | 0.03 -0.02 -0.04 | 0.55 0.55 | -1.01 -1.02", "O7 | -1.10 2.72 -0.32 | -0.01 0.01 -0.02 | 0.00 0.00 | -1.40 -1.40", "O8 | 0.89 -0.84 0.97 | 0.03 0.03 -0.12 | 0.73 0.75 | -0.87 -0.85", "O9 | -1.68 2.73 2.52 | 0.00 0.01 0.00 | 0.00 0.00 | -1.40 -1.40", "O10 | -1.92 -0.13 2.42 | -0.04 0.02 -0.01 | 0.01 0.01 | -1.40 -1.40", "O11 | -1.00 0.03 -3.05 | 0.00 0.00 -0.01 | 0.00 0.00 | -1.38 -1.38", "O12 | 0.48 0.42 3.60 | 0.01 0.02 -0.17 | 0.49 0.00 | -1.04 -1.34", "Hf1 | 2.28 1.47 3.65 | -0.08 -0.05 -0.04 | 0.01 0.00 | 2.76 2.75", "Hf2 | -0.75 -1.19 3.91 | 0.08 0.10 0.02 | 0.00 0.00 | 2.78 2.77", "O13 | 0.16 -0.34 5.69 | -0.13 -0.18 0.20 | 0.41 0.00 | -1.10 -1.36", "Hf3 | -1.14 1.11 6.56 | 0.03 -0.05 0.00 | 0.00 0.00 | 2.78 2.77", "O14 | 3.34 2.53 5.15 | -0.01 0.00 -0.01 | 0.00 0.00 | -1.40 -1.41", "O15 | -1.78 -2.62 5.13 | -0.01 -0.02 -0.01 | 0.00 0.00 | -1.40 -1.40", "O16 | -0.34 0.35 8.35 | -0.06 0.10 0.11 | 0.02 0.00 | -1.35 -1.36"]}, "curves_in_HSE06": {"columns": "x | Q in u½Å | the cell's energy in eV above its own minimum, of In_Hf–Sr_Hf(+2) | of In_Hf–Sr_Hf(+1). Brackets mark a point that the curve leaves out, as one charge's electrons are changing their state there or before it, and a dash one that wasn't obtained.", "points": ["-1.32 | -4.51 | 2.638 | –", "-1.02 | -3.47 | 1.436 | –", "-0.71 | -2.41 | 0.631 | –", "-0.38 | -1.31 | 0.171 | (1.602)", "0.00 | 0.00 | 0.000 | 1.284", "0.25 | 0.85 | 0.061 | 0.705", "0.50 | 1.70 | 0.226 | 0.306", "0.75 | 2.56 | (0.446) | 0.075", "1.00 | 3.41 | (0.590) | 0.000", "1.34 | 4.57 | (0.732) | 0.133", "1.73 | 5.88 | (1.166) | 0.591", "2.13 | 7.24 | (1.936) | 1.393", "2.55 | 8.69 | – | 2.595"]}, "host_crystal": {"primitive_cell_Å": ["5.1136 0.0000 -0.0068", "0.0000 5.1816 0.0000", "-0.8647 0.0000 5.2237"], "supercell_matrix": [[-1, 2, -1], [1, 2, 1], [2, -1, -1]], "nearest_image_Å": 12.4, "means_over_directions_in_r²SCAN": {"optical_permittivity": 4.55, "static_permittivity": 17.6, "mean_longitudinal_optical_phonon_meV": 83}, "masses_of_one_band_and_valley_in_HSE06": {"electron": {"density_of_states": 1.6, "harmonic_mean": 1.3}, "hole": {"density_of_states": 3.1, "harmonic_mean": 2.7}}}, "notes_on_the_results": {"notes_with_values_in_HSE06_unless_they_name_another_method": ["The search for starts, in HSE06 or r²SCAN, met a state well under its own lowest In_Hf–Sr_Hf(+2), at this charge or another, in which the host had rearranged further or another defect had formed. That state wasn't taken as a start.", "In the search for starts In_Hf–Sr_Hf(+2) had another spin within 0.1 eV, so its spin is undecided.", "In_Hf–Sr_Hf(+1) is never the lowest charge (a negative U), by at least 0.21 eV: +2 and 0 are equal at 0.24 eV from the valence band's edge.", "The search for starts, in HSE06 or r²SCAN, met a state well under its own lowest In_Hf–Sr_Hf(+1), at this charge or another, in which the host had rearranged further or another defect had formed. That state wasn't taken as a start.", "In HISS an atom ended over 0.25 Å from its start, so the values are for another structure than HSE06's.", "In r²SCAN the level lies outside the gap, so one of the two charges would give up its carrier to a band.", "With no defect, this host traps two holes in HSE06 as an O–O bond, and this level is little deeper than that, if at all. "]}, "run_times": ["HSE06 relaxation and search for lower electronic states in our DFT code, 3 runs (144 atoms): 53 to 72 s each on one H100.", "HSE06 in our DFT code: both charges' relaxations, the points of both curves, and the searches for lower electronic states (144 atoms): 360 s on one H100.", "HSE06 relaxation of the perfect supercell, and band edges in the primitive cell, in our DFT code (144 atoms): 19 s on one H200.", "HSE06 electron–phonon couplings with the band edges in our DFT code (144 atoms): 127 s on one H100.", "DD-r²SCAN in our DFT code: both charges' relaxations, the points of both curves, and the searches for lower electronic states (144 atoms): 489 s on one H100.", "DD-r²SCAN relaxation of the perfect supercell, and band edges in the primitive cell, in our DFT code (144 atoms): 17 s on one H200.", "HISS in our DFT code: both charges' relaxations, the points of both curves, and the searches for lower electronic states (144 atoms): 545 s on one H100.", "HISS relaxation of the perfect supercell, and band edges in the primitive cell, in our DFT code (144 atoms): 49 s on one H200.", "r²SCAN in our DFT code: both charges' relaxations, the points of both curves, and the searches for lower electronic states (144 atoms): 1,497 s on 32 vCPUs (Intel Xeon 6975P-C).", "r²SCAN relaxation of the perfect supercell, and band edges in the primitive cell, in our DFT code (144 atoms): 20 s on 32 vCPUs (AMD EPYC)."]}